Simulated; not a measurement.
{"formula": "KTlTe", "space_group": "Pnma", "property": "Bader charges", "method": {"name": "r²SCAN+rVV10, with Bader's analysis of the density", "program": "our DFT code", "known_error": "In our tests on over 100 crystals, our DFT code's and VASP's mean charges of an element differed by 0.01 e in the median, and by about 0.3 e at most, in perchlorates, where our DFT code's match a calculation with all the electrons."}, "notes": ["A Bader charge is not an oxidation state: in a salt it's usually smaller, and in an alloy it also counts how the atoms share the space.", "Our own script averages the atoms' charges, and gives any maximum of the density on a bond between two like atoms of a non-metal or metalloid to those atoms.", "The values leave out spin–orbit coupling.", "The remaining notes are on the crystal's structure and ground state.", "Without spin–orbit coupling, a narrow gap in r²SCAN+rVV10 of a compound of Sb, Te, Hg or Tl can be too wide as well as too narrow.", "With spin–orbit coupling a gap in r²SCAN+rVV10 is usually too narrow, so it needn't be nearer the real one than the gap without."], "structure": {"cell": {"a": 7.941, "b": 5.05, "c": 11.029}, "sites": [["K", "4c", 0.0323, 0.25, 0.1847], ["Tl", "4c", 0.1694, 0.25, 0.5731], ["Te", "4c", 0.2686, 0.25, 0.8907]], "relaxed_in": "r²SCAN+rVV10", "starting_structure": "a calculated one from the Open Quantum Materials Database"}, "values": {"mean_charges_e": {"K": 0.8, "Tl": 0.25, "Te": -1.04}, "mean_basin_volumes_Å3": {"K": 23.5, "Tl": 36.1, "Te": 51.0}}, "ground_state": {"method": "r²SCAN+rVV10", "program": "our DFT code", "energy_above_hull_meV_per_atom": 10, "magnetic_order": "none"}, "notes_on_the_results": {"notes": ["The remaining notes are on the crystal's structure and ground state.", "The crystal lies 10 meV per atom above another structure of this formula, one built by analogy with a form of CsKTe, in space group Pnma too but with its atoms arranged differently."]}, "run_times": {"this_property": ["Our DFT code, r²SCAN+rVV10 single point with Bader charges (12 atoms, 96 k-points): 21 s on 4 vCPUs (AMD EPYC)."]}}